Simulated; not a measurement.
{"material": "amorphous Be₀.₇La₀.₃O₁.₁₅ on 4H-SiC", "family": "amorphous insulators on GaN and silicon carbide", "design": {"channel": "4H-SiC", "host": "Be", "guest": "La", "share": 0.3, "nitrogen": 0}, "what": "one periodic stack of amorphous Be₀.₇La₀.₃O₁.₁₅ and 4H-SiC(0001), with two interfaces", "formula": "Be37La16C120H24O73Si120", "method": "Quenched from the melt with the learned potential PET-MAD, and partly relaxed in r²SCAN with the channel's inner planes held. The barriers use this stack's line-up, HSE06 edges for the channel, and dielectric-dependent PBE0 edges for the vibrating glass. The channel is two mirrored halves, whose backs are capped with hydrogen and face each other across a gap.", "check_against_measurements": {"summary": "Barriers for holes were compared with 18 photoemission values from three groups, mostly of simple oxides on GaN. A change of insulator within one group's values was 0.63 eV off, against 1.03 eV for predicting no change, but among the metal oxides alone it was hardly better than predicting no change. Barriers for electrons failed the same check (1.6 eV off, no better than no change), and oxynitrides, the interface's own dipole and the other properties are unchecked.", "properties": {"barrier for holes": {"bar": "missed, with an error in a change of 0.63 eV, where 0.5 was allowed and predicting no change gives 1.03", "least_change_taken_as_resolved": "0.65 eV"}}, "failed": {"barrier for electrons": "an error in a change of 1.63 eV, against a bar of 0.50 and 1.60 for predicting no change"}}, "known_limit": "Against 12 measured cases on GaN and SiC, ten of this method's conduction edges were within about 0.8 eV, as often high as low. MgO's was about 3 eV too low, and that of an oxide of Al and Ti 1.5 eV too high. So a change in the barrier for electrons between insulators was no better than predicting none.", "caveats": ["By our own rule, a cell is partly crystallised if its cations' strongest Bragg peak is over half a perfect crystal's. Glassy ones have 0.15 to 0.4 of it, and some lie between.", "The hybrid's gaps of these glasses can miss those of real films by about 2 eV either way. Silica's is 9.9 eV against a measured 8.9 (Afanas'ev and Stesmans, 2000), and MgO's barriers on GaN are 2.3 eV for holes and 0.1 for electrons, against a measured 1.2 and 2.8 (Supardan and colleagues, 2019)."], "quench_ps": 13.8, "partly_crystallised": false, "strongest_bragg_peak_of_the_cations": 0.152, "barriers_ev": {"electrons": 1.238, "holes": 2.2}, "r2scan_gap_at_one_k_point_ev": 2.86, "largest_force_left_ev_angstrom": 0.454, "structure_from_learned_potential": {"lattice_angstrom": [[9.228, 5.328, 0.0], [-9.228, 5.328, 0.0], [0.0, 0.0, 43.852]], "sites_fractional": [["Si", 0.996, 0.5021, 0.6257], ["Si", 0.1563, 0.834, 0.6266], ["Si", 0.994, 0.9987, 0.6234], ["Si", 0.1724, 0.3412, 0.6271], ["Si", 0.3316, 0.6712, 0.626], ["Si", 0.3352, 0.1779, 0.6262], ["Si", 0.5033, 0.5074, 0.6245], ["Si", 0.6661, 0.8428, 0.6226], ["Si", 0.4923, 0.0074, 0.6268], ["Si", 0.6628, 0.3365, 0.6233], ["Si", 0.8259, 0.6688, 0.6239], ["Si", 0.8348, 0.1703, 0.6248], ["C", 0.1638, 0.6706, 0.612], ["C", 0.3258, 0.0041, 0.6124], ["C", 0.1647, 0.1701, 0.6123], ["C", 0.3346, 0.5056, 0.6112], ["C", 0.4956, 0.8398, 0.6113], ["C", 0.4977, 0.3385, 0.6095], ["C", 0.6639, 0.6727, 0.6097], ["C", 0.834, 0.0057, 0.6087], ["C", 0.6646, 0.1678, 0.6111], ["C", 0.8314, 0.5039, 0.6103], ["C", 0.9951, 0.8336, 0.61], ["C", 0.0028, 0.3381, 0.6118], ["Si", 0.1662, 0.6675, 0.5682], ["Si", 0.3318, 0.0007, 0.5683], ["Si", 0.1665, 0.1676, 0.5681], ["Si", 0.3333, 0.5008, 0.5679], ["Si", 0.4988, 0.8347, 0.5679], ["Si", 0.4992, 0.3339, 0.5671], ["Si", 0.6659, 0.6672, 0.567], ["Si", 0.8336, 0.0011, 0.5666], ["Si", 0.6661, 0.1661, 0.5678], ["Si", 0.8334, 0.5007, 0.5674], ["Si", 0.9995, 0.8331, 0.5672], ["Si", 0.0009, 0.3342, 0.5681], ["C", 0.1667, 0.5, 0.5533], ["C", 0.3333, 0.8333, 0.5533], ["C", 0.1667, 1.0, 0.5533], ["C", 0.3333, 0.3333, 0.5533], ["C", 0.5, 0.6667, 0.5533], ["C", 0.5, 0.1667, 0.5533], ["C", 0.6667, 0.5, 0.5533], ["C", 0.8333, 0.8333, 0.5533], ["C", 0.6667, 1.0, 0.5533], ["C", 0.8333, 0.3333, 0.5533], ["C", 0.0, 0.6667, 0.5533], ["C", 0.0, 0.1667, 0.5533], ["Si", 0.1667, 0.5, 0.5101], ["Si", 0.3333, 0.8333, 0.5101], ["Si", 0.1667, 1.0, 0.5101], ["Si", 0.3333, 0.3333, 0.5101], ["Si", 0.5, 0.6667, 0.5101], ["Si", 0.5, 0.1667, 0.5101], ["Si", 0.6667, 0.5, 0.5101], ["Si", 0.8333, 0.8333, 0.5101], ["Si", 0.6667, 1.0, 0.5101], ["Si", 0.8333, 0.3333, 0.5101], ["Si", 0.0, 0.6667, 0.5101], ["Si", 0.0, 0.1667, 0.5101], ["C", 0.1667, 0.6667, 0.4957], ["C", 0.3333, 0.0, 0.4957], ["C", 0.1667, 0.1667, 0.4957], ["C", 0.3333, 0.5, 0.4957], ["C", 0.5, 0.8333, 0.4957], ["C", 0.5, 0.3333, 0.4957], ["C", 0.6667, 0.6667, 0.4957], ["C", 0.8333, 0.0, 0.4957], ["C", 0.6667, 0.1667, 0.4957], ["C", 0.8333, 0.5, 0.4957], ["C", 0.0, 0.8333, 0.4957], ["C", 0.0, 0.3333, 0.4957], ["Si", 0.1667, 0.6667, 0.4527], ["Si", 0.3333, 0.0, 0.4527], ["Si", 0.1667, 0.1667, 0.4527], ["Si", 0.3333, 0.5, 0.4527], ["Si", 0.5, 0.8333, 0.4527], ["Si", 0.5, 0.3333, 0.4527], ["Si", 0.6667, 0.6667, 0.4527], ["Si", 0.8333, 0.0, 0.4527], ["Si", 0.6667, 0.1667, 0.4527], ["Si", 0.8333, 0.5, 0.4527], ["Si", 0.0, 0.8333, 0.4527], ["Si", 0.0, 0.3333, 0.4527], ["C", 1.0, 0.5, 0.4384], ["C", 0.1667, 0.8333, 0.4384], ["C", 0.0, 0.0, 0.4384], ["C", 0.1667, 0.3333, 0.4384], ["C", 0.3333, 0.6667, 0.4384], ["C", 0.3333, 0.1667, 0.4384], ["C", 0.5, 0.5, 0.4384], ["C", 0.6667, 0.8333, 0.4384], ["C", 0.5, 1.0, 0.4384], ["C", 0.6667, 0.3333, 0.4384], ["C", 0.8333, 0.6667, 0.4384], ["C", 0.8333, 0.1667, 0.4384], ["Si", 1.0, 0.5, 0.3953], ["Si", 0.1667, 0.8333, 0.3953], ["Si", 0.0, 0.0, 0.3953], ["Si", 0.1667, 0.3333, 0.3953], ["Si", 0.3333, 0.6667, 0.3953], ["Si", 0.3333, 0.1667, 0.3953], ["Si", 0.5, 0.5, 0.3953], ["Si", 0.6667, 0.8333, 0.3953], ["Si", 0.5, 1.0, 0.3953], ["Si", 0.6667, 0.3333, 0.3953], ["Si", 0.8333, 0.6667, 0.3953], ["Si", 0.8333, 0.1667, 0.3953], ["C", 0.1667, 0.6667, 0.3809], ["C", 0.3333, 0.0, 0.3809], ["C", 0.1667, 0.1667, 0.3809], ["C", 0.3333, 0.5, 0.3809], ["C", 0.5, 0.8333, 0.3809], ["C", 0.5, 0.3333, 0.3809], ["C", 0.6667, 0.6667, 0.3809], ["C", 0.8333, 0.0, 0.3809], ["C", 0.6667, 0.1667, 0.3809], ["C", 0.8333, 0.5, 0.3809], ["C", 0.0, 0.8333, 0.3809], ["C", 0.0, 0.3333, 0.3809], ["H", 0.1667, 0.6667, 0.3565], ["H", 0.3333, 0.0, 0.3565], ["H", 0.1667, 0.1667, 0.3565], ["H", 0.3333, 0.5, 0.3565], ["H", 0.5, 0.8333, 0.3565], ["H", 0.5, 0.3333, 0.3565], ["H", 0.6667, 0.6667, 0.3565], ["H", 0.8333, 0.0, 0.3565], ["H", 0.6667, 0.1667, 0.3565], ["H", 0.8333, 0.5, 0.3565], ["H", 0.0, 0.8333, 0.3565], ["H", 0.0, 0.3333, 0.3565], ["Si", 0.002, 0.5015, 0.9999], ["Si", 0.1705, 0.8334, 0.0011], ["Si", 0.0067, 0.0, 0.9992], ["Si", 0.1708, 0.3346, 0.9982], ["Si", 0.341, 0.6712, 0.9984], ["Si", 0.3374, 0.1646, 0.9989], ["Si", 0.5022, 0.497, 0.0016], ["Si", 0.6695, 0.8288, 0.001], ["Si", 0.5091, 0.0004, 0.0009], ["Si", 0.6721, 0.3304, 0.0001], ["Si", 0.8329, 0.6633, 0.0021], ["Si", 0.8388, 0.1667, 0.0018], ["C", 0.1716, 0.6663, 0.0135], ["C", 0.3394, 0.0, 0.0142], ["C", 0.1715, 0.1679, 0.0135], ["C", 0.3361, 0.5016, 0.0134], ["C", 0.5047, 0.8329, 0.0148], ["C", 0.5034, 0.3301, 0.0137], ["C", 0.6683, 0.6643, 0.0159], ["C", 0.8378, 0.9977, 0.0137], ["C", 0.6714, 0.1668, 0.0155], ["C", 0.835, 0.4982, 0.015], ["C", 0.0015, 0.8316, 0.0146], ["C", 0.005, 0.3354, 0.0139], ["Si", 0.1678, 0.6665, 0.0571], ["Si", 0.3345, 0.0003, 0.0573], ["Si", 0.1675, 0.1671, 0.0569], ["Si", 0.3333, 0.5004, 0.057], ["Si", 0.5003, 0.833, 0.0576], ["Si", 0.5003, 0.3323, 0.0572], ["Si", 0.6668, 0.6664, 0.0583], ["Si", 0.8343, 0.9995, 0.0573], ["Si", 0.6672, 0.1669, 0.058], ["Si", 0.8334, 0.4994, 0.0578], ["Si", 0.0002, 0.8333, 0.0576], ["Si", 0.0012, 0.334, 0.0572], ["C", 0.1667, 0.5, 0.0716], ["C", 0.3333, 0.8333, 0.0716], ["C", 0.1667, 1.0, 0.0716], ["C", 0.3333, 0.3333, 0.0716], ["C", 0.5, 0.6667, 0.0716], ["C", 0.5, 0.1667, 0.0716], ["C", 0.6667, 0.5, 0.0716], ["C", 0.8333, 0.8333, 0.0716], ["C", 0.6667, 1.0, 0.0716], ["C", 0.8333, 0.3333, 0.0716], ["C", 0.0, 0.6667, 0.0716], ["C", 0.0, 0.1667, 0.0716], ["Si", 0.1667, 0.5, 0.1148], ["Si", 0.3333, 0.8333, 0.1148], ["Si", 0.1667, 1.0, 0.1148], ["Si", 0.3333, 0.3333, 0.1148], ["Si", 0.5, 0.6667, 0.1148], ["Si", 0.5, 0.1667, 0.1148], ["Si", 0.6667, 0.5, 0.1148], ["Si", 0.8333, 0.8333, 0.1148], ["Si", 0.6667, 1.0, 0.1148], ["Si", 0.8333, 0.3333, 0.1148], ["Si", 0.0, 0.6667, 0.1148], ["Si", 0.0, 0.1667, 0.1148], ["C", 0.1667, 0.6667, 0.1292], ["C", 0.3333, 0.0, 0.1292], ["C", 0.1667, 0.1667, 0.1292], ["C", 0.3333, 0.5, 0.1292], ["C", 0.5, 0.8333, 0.1292], ["C", 0.5, 0.3333, 0.1292], ["C", 0.6667, 0.6667, 0.1292], ["C", 0.8333, 0.0, 0.1292], ["C", 0.6667, 0.1667, 0.1292], ["C", 0.8333, 0.5, 0.1292], ["C", 0.0, 0.8333, 0.1292], ["C", 0.0, 0.3333, 0.1292], ["Si", 0.1667, 0.6667, 0.1723], ["Si", 0.3333, 0.0, 0.1723], ["Si", 0.1667, 0.1667, 0.1723], ["Si", 0.3333, 0.5, 0.1723], ["Si", 0.5, 0.8333, 0.1723], ["Si", 0.5, 0.3333, 0.1723], ["Si", 0.6667, 0.6667, 0.1723], ["Si", 0.8333, 0.0, 0.1723], ["Si", 0.6667, 0.1667, 0.1723], ["Si", 0.8333, 0.5, 0.1723], ["Si", 0.0, 0.8333, 0.1723], ["Si", 0.0, 0.3333, 0.1723], ["C", 1.0, 0.5, 0.1865], ["C", 0.1667, 0.8333, 0.1865], ["C", 0.0, 0.0, 0.1865], ["C", 0.1667, 0.3333, 0.1865], ["C", 0.3333, 0.6667, 0.1865], ["C", 0.3333, 0.1667, 0.1865], ["C", 0.5, 0.5, 0.1865], ["C", 0.6667, 0.8333, 0.1865], ["C", 0.5, 1.0, 0.1865], ["C", 0.6667, 0.3333, 0.1865], ["C", 0.8333, 0.6667, 0.1865], ["C", 0.8333, 0.1667, 0.1865], ["Si", 1.0, 0.5, 0.2297], ["Si", 0.1667, 0.8333, 0.2297], ["Si", 0.0, 0.0, 0.2297], ["Si", 0.1667, 0.3333, 0.2297], ["Si", 0.3333, 0.6667, 0.2297], ["Si", 0.3333, 0.1667, 0.2297], ["Si", 0.5, 0.5, 0.2297], ["Si", 0.6667, 0.8333, 0.2297], ["Si", 0.5, 1.0, 0.2297], ["Si", 0.6667, 0.3333, 0.2297], ["Si", 0.8333, 0.6667, 0.2297], ["Si", 0.8333, 0.1667, 0.2297], ["C", 0.1667, 0.6667, 0.2441], ["C", 0.3333, 0.0, 0.2441], ["C", 0.1667, 0.1667, 0.2441], ["C", 0.3333, 0.5, 0.2441], ["C", 0.5, 0.8333, 0.2441], ["C", 0.5, 0.3333, 0.2441], ["C", 0.6667, 0.6667, 0.2441], ["C", 0.8333, 0.0, 0.2441], ["C", 0.6667, 0.1667, 0.2441], ["C", 0.8333, 0.5, 0.2441], ["C", 0.0, 0.8333, 0.2441], ["C", 0.0, 0.3333, 0.2441], ["H", 0.1667, 0.6667, 0.2685], ["H", 0.3333, 0.0, 0.2685], ["H", 0.1667, 0.1667, 0.2685], ["H", 0.3333, 0.5, 0.2685], ["H", 0.5, 0.8333, 0.2685], ["H", 0.5, 0.3333, 0.2685], ["H", 0.6667, 0.6667, 0.2685], ["H", 0.8333, 0.0, 0.2685], ["H", 0.6667, 0.1667, 0.2685], ["H", 0.8333, 0.5, 0.2685], ["H", 0.0, 0.8333, 0.2685], ["H", 0.0, 0.3333, 0.2685], ["O", 0.9884, 0.4927, 0.6628], ["O", 0.3227, 0.8108, 0.877], ["O", 0.9349, 0.4097, 0.8719], ["O", 0.0866, 0.087, 0.753], ["O", 0.1548, 0.4811, 0.9051], ["Be", 0.666, 0.6002, 0.685], ["O", 0.722, 0.2546, 0.7509], ["O", 0.3758, 0.3876, 0.715], ["O", 0.6511, 0.9544, 0.8046], ["O", 0.8333, 0.1664, 0.9647], ["O", 0.5424, 0.0033, 0.9636], ["Be", 0.8866, 0.9522, 0.8657], ["O", 0.1188, 0.8252, 0.6643], ["O", 0.8462, 0.0105, 0.8977], ["Be", 0.098, 0.4426, 0.87], ["O", 0.8118, 0.6233, 0.7664], ["Be", 0.8233, 0.0043, 0.673], ["Be", 0.4807, 0.8717, 0.8827], ["Be", 0.6872, 0.0126, 0.8984], ["O", 0.2125, 0.5714, 0.8488], ["Be", 0.3764, 0.3805, 0.6782], ["O", 0.2067, 0.3527, 0.6646], ["O", 0.2999, 0.2487, 0.834], ["O", 0.2353, 0.2429, 0.8959], ["O", 0.2615, 0.7977, 0.7163], ["O", 0.6843, 0.3185, 0.9623], ["La", 0.1818, 0.7178, 0.9202], ["O", 0.6302, 0.7064, 0.7079], ["Be", 0.1009, 0.7389, 0.8125], ["Be", 0.2882, 0.4211, 0.7408], ["O", 0.6109, 0.9868, 0.8648], ["O", 0.3779, 0.1123, 0.8804], ["La", 0.5103, 0.8532, 0.6956], ["Be", 0.0719, 0.8812, 0.8428], ["O", 0.059, 0.9843, 0.8658], ["La", 0.8204, 0.0934, 0.7592], ["Be", 0.4054, 0.1206, 0.6877], ["O", 0.5136, 0.5011, 0.9644], ["O", 0.0841, 0.2907, 0.8531], ["Be", 0.2121, 0.8766, 0.6947], ["O", 0.6976, 0.7254, 0.8087], ["O", 0.5153, 0.509, 0.6623], ["O", 0.558, 0.5977, 0.7635], ["Be", 0.3573, 0.2973, 0.8013], ["La", 0.4781, 0.1663, 0.8339], ["O", 0.8097, 0.6442, 0.964], ["O", 0.0171, 0.2197, 0.7952], ["O", 0.2689, 0.7864, 0.8098], ["La", 0.519, 0.2444, 0.9171], ["La", 0.1908, 0.9561, 0.7609], ["Be", 0.8522, 0.4732, 0.8889], ["Be", 0.6921, 0.1528, 0.9505], ["Be", 0.5825, 0.1262, 0.7379], ["Be", 0.5284, 0.8452, 0.9485], ["O", 0.6997, 0.3892, 0.8709], ["Be", 0.7281, 0.7131, 0.7715], ["O", 0.1704, 0.8478, 0.9643], ["O", 0.989, 0.5159, 0.9629], ["O", 0.653, 0.3343, 0.6594], ["Be", 0.9277, 0.5774, 0.7658], ["O", 0.7843, 0.7663, 0.8679], ["O", 0.3318, 0.674, 0.6632], ["Be", 0.1289, 0.2336, 0.7676], ["O", 0.6553, 0.802, 0.9635], ["O", 0.7742, 0.8609, 0.7572], ["O", 0.4057, 0.5934, 0.8126], ["Be", 0.8573, 0.638, 0.7258], ["O", 0.0261, 0.9989, 0.962], ["O", 0.4688, 0.0147, 0.6641], ["O", 0.3313, 0.1477, 0.9613], ["Be", 0.7419, 0.8844, 0.8155], ["Be", 0.1829, 0.9996, 0.9504], ["Be", 0.2072, 0.0701, 0.8894], ["O", 0.9635, 0.5666, 0.7324], ["O", 0.9015, 0.5818, 0.9146], ["Be", 0.5328, 0.5699, 0.8002], ["O", 0.5489, 0.4292, 0.808], ["La", 0.1536, 0.5542, 0.7035], ["O", 0.7343, 0.2134, 0.8303], ["La", 0.9869, 0.2387, 0.9213], ["O", 0.6812, 0.8718, 0.6591], ["Be", 0.3749, 0.5978, 0.8467], ["O", 0.9959, 0.5797, 0.7969], ["O", 0.8566, 0.0167, 0.8359], ["O", 0.712, 0.5165, 0.7099], ["O", 0.351, 0.2087, 0.6641], ["O", 0.0719, 0.7335, 0.8507], ["O", 0.845, 0.159, 0.6621], ["La", 0.1445, 0.4675, 0.8006], ["La", 0.7985, 0.5978, 0.8285], ["Be", 0.9529, 0.8123, 0.6768], ["O", 0.3823, 0.1614, 0.7845], ["Be", 0.6488, 0.642, 0.9515], ["O", 0.9678, 0.9743, 0.6612], ["Be", 0.7944, 0.8435, 0.7216], ["O", 0.4722, 0.6096, 0.8725], ["O", 0.2482, 0.0263, 0.7065], ["Be", 0.8648, 0.5347, 0.9486], ["La", 0.5573, 0.3729, 0.7517], ["O", 0.5221, 0.1827, 0.7136], ["O", 0.9249, 0.8032, 0.7127], ["La", 0.1111, 0.144, 0.7013], ["O", 0.1607, 0.956, 0.9163], ["Be", 0.63, 0.6778, 0.8834], ["Be", 0.9883, 0.1709, 0.8289], ["La", 0.4527, 0.7893, 0.7785], ["Be", 0.2116, 0.2562, 0.8603], ["O", 0.1721, 0.3405, 0.9611], ["Be", 0.5089, 0.6086, 0.7306], ["O", 0.0566, 0.8618, 0.8074], ["O", 0.8153, 0.6798, 0.6613], ["La", 0.7862, 0.3426, 0.6966], ["O", 0.3583, 0.604, 0.7361], ["O", 0.8317, 0.0045, 0.7085], ["O", 0.6394, 0.6301, 0.9165], ["O", 0.1101, 0.3385, 0.7383], ["O", 0.5572, 0.9751, 0.7435], ["O", 0.7029, 0.163, 0.9151], ["Be", 0.2279, 0.7334, 0.849], ["La", 0.9042, 0.83, 0.918], ["Be", 0.7009, 0.0526, 0.8354], ["Be", 0.7885, 0.3142, 0.8566], ["La", 0.3634, 0.4903, 0.921], ["O", 0.5452, 0.8656, 0.9139], ["O", 0.3637, 0.6985, 0.9606], ["O", 0.2915, 0.3543, 0.7751]]}, "structure_after_r2scan": {"lattice_angstrom": [[9.228, 5.328, 0.0], [-9.228, 5.328, 0.0], [0.0, 0.0, 43.852]], "sites_fractional": [["Si", 0.9946, 0.5, 0.6254], ["Si", 0.1552, 0.8322, 0.6259], ["Si", 0.9927, 0.997, 0.623], ["Si", 0.1705, 0.3393, 0.6263], ["Si", 0.3303, 0.6689, 0.6254], ["Si", 0.334, 0.1757, 0.6255], ["Si", 0.5021, 0.5053, 0.6242], ["Si", 0.6647, 0.8409, 0.6224], ["Si", 0.4911, 0.0053, 0.6263], ["Si", 0.662, 0.3349, 0.6231], ["Si", 0.8249, 0.6669, 0.6237], ["Si", 0.8334, 0.1688, 0.6245], ["C", 0.1627, 0.6688, 0.6117], ["C", 0.3248, 0.0024, 0.6119], ["C", 0.1633, 0.1682, 0.6119], ["C", 0.3337, 0.5039, 0.6108], ["C", 0.4945, 0.8379, 0.6111], ["C", 0.4972, 0.3371, 0.6092], ["C", 0.663, 0.6713, 0.6096], ["C", 0.8326, 0.004, 0.6086], ["C", 0.6636, 0.1666, 0.6109], ["C", 0.8304, 0.5024, 0.6102], ["C", 0.9939, 0.832, 0.6097], ["C", 0.0013, 0.3364, 0.6114], ["Si", 0.1659, 0.6671, 0.5681], ["Si", 0.3316, 0.0003, 0.5682], ["Si", 0.1662, 0.167, 0.568], ["Si", 0.3333, 0.5005, 0.5678], ["Si", 0.4987, 0.8343, 0.5678], ["Si", 0.4991, 0.3338, 0.5671], ["Si", 0.6657, 0.667, 0.567], ["Si", 0.8334, 0.0009, 0.5666], ["Si", 0.666, 0.1658, 0.5678], ["Si", 0.8332, 0.5006, 0.5675], ["Si", 0.9991, 0.8327, 0.5671], ["Si", 0.0007, 0.3338, 0.568], ["C", 0.1667, 0.5, 0.5533], ["C", 0.3333, 0.8333, 0.5533], ["C", 0.1667, 1.0, 0.5533], ["C", 0.3333, 0.3333, 0.5533], ["C", 0.5, 0.6667, 0.5533], ["C", 0.5, 0.1667, 0.5533], ["C", 0.6667, 0.5, 0.5533], ["C", 0.8333, 0.8333, 0.5533], ["C", 0.6667, 1.0, 0.5533], ["C", 0.8333, 0.3333, 0.5533], ["C", 0.0, 0.6667, 0.5533], ["C", 0.0, 0.1667, 0.5533], ["Si", 0.1667, 0.5, 0.5101], ["Si", 0.3333, 0.8333, 0.5101], ["Si", 0.1667, 1.0, 0.5101], ["Si", 0.3333, 0.3333, 0.5101], ["Si", 0.5, 0.6667, 0.5101], ["Si", 0.5, 0.1667, 0.5101], ["Si", 0.6667, 0.5, 0.5101], ["Si", 0.8333, 0.8333, 0.5101], ["Si", 0.6667, 1.0, 0.5101], ["Si", 0.8333, 0.3333, 0.5101], ["Si", 0.0, 0.6667, 0.5101], ["Si", 0.0, 0.1667, 0.5101], ["C", 0.1667, 0.6667, 0.4957], ["C", 0.3333, 0.0, 0.4957], ["C", 0.1667, 0.1667, 0.4957], ["C", 0.3333, 0.5, 0.4957], ["C", 0.5, 0.8333, 0.4957], ["C", 0.5, 0.3333, 0.4957], ["C", 0.6667, 0.6667, 0.4957], ["C", 0.8333, 0.0, 0.4957], ["C", 0.6667, 0.1667, 0.4957], ["C", 0.8333, 0.5, 0.4957], ["C", 0.0, 0.8333, 0.4957], ["C", 0.0, 0.3333, 0.4957], ["Si", 0.1667, 0.6667, 0.4527], ["Si", 0.3333, 0.0, 0.4527], ["Si", 0.1667, 0.1667, 0.4527], ["Si", 0.3333, 0.5, 0.4527], ["Si", 0.5, 0.8333, 0.4527], ["Si", 0.5, 0.3333, 0.4527], ["Si", 0.6667, 0.6667, 0.4527], ["Si", 0.8333, 0.0, 0.4527], ["Si", 0.6667, 0.1667, 0.4527], ["Si", 0.8333, 0.5, 0.4527], ["Si", 0.0, 0.8333, 0.4527], ["Si", 0.0, 0.3333, 0.4527], ["C", 1.0, 0.5, 0.4384], ["C", 0.1667, 0.8333, 0.4384], ["C", 0.0, 0.0, 0.4384], ["C", 0.1667, 0.3333, 0.4384], ["C", 0.3333, 0.6667, 0.4384], ["C", 0.3333, 0.1667, 0.4384], ["C", 0.5, 0.5, 0.4384], ["C", 0.6667, 0.8333, 0.4384], ["C", 0.5, 1.0, 0.4384], ["C", 0.6667, 0.3333, 0.4384], ["C", 0.8333, 0.6667, 0.4384], ["C", 0.8333, 0.1667, 0.4384], ["Si", 1.0, 0.5, 0.3953], ["Si", 0.1667, 0.8333, 0.3953], ["Si", 0.0, 0.0, 0.3953], ["Si", 0.1667, 0.3333, 0.3953], ["Si", 0.3333, 0.6667, 0.3953], ["Si", 0.3333, 0.1667, 0.3953], ["Si", 0.5, 0.5, 0.3953], ["Si", 0.6667, 0.8333, 0.3953], ["Si", 0.5, 1.0, 0.3953], ["Si", 0.6667, 0.3333, 0.3953], ["Si", 0.8333, 0.6667, 0.3953], ["Si", 0.8333, 0.1667, 0.3953], ["C", 0.1667, 0.6667, 0.3809], ["C", 0.3333, 0.0, 0.3809], ["C", 0.1667, 0.1667, 0.3809], ["C", 0.3333, 0.5, 0.3809], ["C", 0.5, 0.8333, 0.3809], ["C", 0.5, 0.3333, 0.3809], ["C", 0.6667, 0.6667, 0.3809], ["C", 0.8333, 0.0, 0.3809], ["C", 0.6667, 0.1667, 0.3809], ["C", 0.8333, 0.5, 0.3809], ["C", 0.0, 0.8333, 0.3809], ["C", 0.0, 0.3333, 0.3809], ["H", 0.1667, 0.6667, 0.3565], ["H", 0.3333, 0.0, 0.3565], ["H", 0.1667, 0.1667, 0.3565], ["H", 0.3333, 0.5, 0.3565], ["H", 0.5, 0.8333, 0.3565], ["H", 0.5, 0.3333, 0.3565], ["H", 0.6667, 0.6667, 0.3565], ["H", 0.8333, 0.0, 0.3565], ["H", 0.6667, 0.1667, 0.3565], ["H", 0.8333, 0.5, 0.3565], ["H", 0.0, 0.8333, 0.3565], ["H", 0.0, 0.3333, 0.3565], ["Si", 0.0015, 0.5, 0.9998], ["Si", 0.1697, 0.8316, 0.001], ["Si", 0.0067, 0.9986, 0.999], ["Si", 0.171, 0.333, 0.9982], ["Si", 0.3406, 0.6694, 0.9989], ["Si", 0.3364, 0.1636, 0.9998], ["Si", 0.5028, 0.4972, 0.0014], ["Si", 0.6699, 0.829, 0.0014], ["Si", 0.5082, 0.9991, 0.0011], ["Si", 0.6694, 0.3261, 0.9992], ["Si", 0.8337, 0.6628, 0.002], ["Si", 0.8395, 0.1659, 0.0021], ["C", 0.171, 0.665, 0.0136], ["C", 0.3387, 0.9984, 0.0144], ["C", 0.1705, 0.1664, 0.0138], ["C", 0.3361, 0.5001, 0.0135], ["C", 0.5045, 0.8322, 0.015], ["C", 0.5032, 0.3298, 0.0136], ["C", 0.6692, 0.6641, 0.0158], ["C", 0.8386, 0.9972, 0.0138], ["C", 0.6713, 0.165, 0.0156], ["C", 0.8334, 0.4959, 0.0145], ["C", 0.0016, 0.8307, 0.0146], ["C", 0.0055, 0.3349, 0.014], ["Si", 0.1676, 0.6662, 0.0571], ["Si", 0.3345, 0.9998, 0.0574], ["Si", 0.1671, 0.1668, 0.0569], ["Si", 0.3332, 0.5, 0.0569], ["Si", 0.5004, 0.833, 0.0577], ["Si", 0.5005, 0.3323, 0.0571], ["Si", 0.667, 0.6663, 0.0582], ["Si", 0.8345, 0.9992, 0.0573], ["Si", 0.6671, 0.1666, 0.0579], ["Si", 0.8328, 0.4987, 0.0575], ["Si", 0.0, 0.8331, 0.0575], ["Si", 0.0014, 0.3341, 0.0572], ["C", 0.1667, 0.5, 0.0716], ["C", 0.3333, 0.8333, 0.0716], ["C", 0.1667, 1.0, 0.0716], ["C", 0.3333, 0.3333, 0.0716], ["C", 0.5, 0.6667, 0.0716], ["C", 0.5, 0.1667, 0.0716], ["C", 0.6667, 0.5, 0.0716], ["C", 0.8333, 0.8333, 0.0716], ["C", 0.6667, 1.0, 0.0716], ["C", 0.8333, 0.3333, 0.0716], ["C", 0.0, 0.6667, 0.0716], ["C", 0.0, 0.1667, 0.0716], ["Si", 0.1667, 0.5, 0.1148], ["Si", 0.3333, 0.8333, 0.1148], ["Si", 0.1667, 1.0, 0.1148], ["Si", 0.3333, 0.3333, 0.1148], ["Si", 0.5, 0.6667, 0.1148], ["Si", 0.5, 0.1667, 0.1148], ["Si", 0.6667, 0.5, 0.1148], ["Si", 0.8333, 0.8333, 0.1148], ["Si", 0.6667, 1.0, 0.1148], ["Si", 0.8333, 0.3333, 0.1148], ["Si", 0.0, 0.6667, 0.1148], ["Si", 0.0, 0.1667, 0.1148], ["C", 0.1667, 0.6667, 0.1292], ["C", 0.3333, 0.0, 0.1292], ["C", 0.1667, 0.1667, 0.1292], ["C", 0.3333, 0.5, 0.1292], ["C", 0.5, 0.8333, 0.1292], ["C", 0.5, 0.3333, 0.1292], ["C", 0.6667, 0.6667, 0.1292], ["C", 0.8333, 0.0, 0.1292], ["C", 0.6667, 0.1667, 0.1292], ["C", 0.8333, 0.5, 0.1292], ["C", 0.0, 0.8333, 0.1292], ["C", 0.0, 0.3333, 0.1292], ["Si", 0.1667, 0.6667, 0.1723], ["Si", 0.3333, 0.0, 0.1723], ["Si", 0.1667, 0.1667, 0.1723], ["Si", 0.3333, 0.5, 0.1723], ["Si", 0.5, 0.8333, 0.1723], ["Si", 0.5, 0.3333, 0.1723], ["Si", 0.6667, 0.6667, 0.1723], ["Si", 0.8333, 0.0, 0.1723], ["Si", 0.6667, 0.1667, 0.1723], ["Si", 0.8333, 0.5, 0.1723], ["Si", 0.0, 0.8333, 0.1723], ["Si", 0.0, 0.3333, 0.1723], ["C", 1.0, 0.5, 0.1865], ["C", 0.1667, 0.8333, 0.1865], ["C", 0.0, 0.0, 0.1865], ["C", 0.1667, 0.3333, 0.1865], ["C", 0.3333, 0.6667, 0.1865], ["C", 0.3333, 0.1667, 0.1865], ["C", 0.5, 0.5, 0.1865], ["C", 0.6667, 0.8333, 0.1865], ["C", 0.5, 1.0, 0.1865], ["C", 0.6667, 0.3333, 0.1865], ["C", 0.8333, 0.6667, 0.1865], ["C", 0.8333, 0.1667, 0.1865], ["Si", 1.0, 0.5, 0.2297], ["Si", 0.1667, 0.8333, 0.2297], ["Si", 0.0, 0.0, 0.2297], ["Si", 0.1667, 0.3333, 0.2297], ["Si", 0.3333, 0.6667, 0.2297], ["Si", 0.3333, 0.1667, 0.2297], ["Si", 0.5, 0.5, 0.2297], ["Si", 0.6667, 0.8333, 0.2297], ["Si", 0.5, 1.0, 0.2297], ["Si", 0.6667, 0.3333, 0.2297], ["Si", 0.8333, 0.6667, 0.2297], ["Si", 0.8333, 0.1667, 0.2297], ["C", 0.1667, 0.6667, 0.2441], ["C", 0.3333, 0.0, 0.2441], ["C", 0.1667, 0.1667, 0.2441], ["C", 0.3333, 0.5, 0.2441], ["C", 0.5, 0.8333, 0.2441], ["C", 0.5, 0.3333, 0.2441], ["C", 0.6667, 0.6667, 0.2441], ["C", 0.8333, 0.0, 0.2441], ["C", 0.6667, 0.1667, 0.2441], ["C", 0.8333, 0.5, 0.2441], ["C", 0.0, 0.8333, 0.2441], ["C", 0.0, 0.3333, 0.2441], ["H", 0.1667, 0.6667, 0.2685], ["H", 0.3333, 0.0, 0.2685], ["H", 0.1667, 0.1667, 0.2685], ["H", 0.3333, 0.5, 0.2685], ["H", 0.5, 0.8333, 0.2685], ["H", 0.5, 0.3333, 0.2685], ["H", 0.6667, 0.6667, 0.2685], ["H", 0.8333, 0.0, 0.2685], ["H", 0.6667, 0.1667, 0.2685], ["H", 0.8333, 0.5, 0.2685], ["H", 0.0, 0.8333, 0.2685], ["H", 0.0, 0.3333, 0.2685], ["O", 0.9852, 0.4887, 0.6625], ["O", 0.3254, 0.8036, 0.8778], ["O", 0.9386, 0.3954, 0.877], ["O", 0.0794, 0.0838, 0.7519], ["O", 0.1699, 0.4742, 0.9055], ["Be", 0.6633, 0.5962, 0.6847], ["O", 0.7114, 0.2499, 0.7517], ["O", 0.3659, 0.3732, 0.7138], ["O", 0.6565, 0.9555, 0.8047], ["O", 0.8368, 0.1664, 0.965], ["O", 0.5387, 0.002, 0.9634], ["Be", 0.8901, 0.946, 0.8652], ["O", 0.116, 0.8222, 0.6635], ["O", 0.8514, 0.0044, 0.8976], ["Be", 0.1026, 0.4347, 0.871], ["O", 0.8223, 0.6319, 0.7648], ["Be", 0.8206, 0.0025, 0.6726], ["Be", 0.4831, 0.8563, 0.8826], ["Be", 0.6916, 0.0011, 0.8989], ["O", 0.2165, 0.563, 0.8498], ["Be", 0.374, 0.3755, 0.6773], ["O", 0.2037, 0.35, 0.6638], ["O", 0.2838, 0.2412, 0.83], ["O", 0.2316, 0.2347, 0.8931], ["O", 0.2562, 0.7923, 0.7152], ["O", 0.6737, 0.3009, 0.9618], ["La", 0.194, 0.7046, 0.9219], ["O", 0.6299, 0.7045, 0.7076], ["Be", 0.1069, 0.7308, 0.8122], ["Be", 0.2854, 0.4169, 0.7389], ["O", 0.6165, 0.9665, 0.8652], ["O", 0.3767, 0.1119, 0.8745], ["La", 0.5063, 0.8486, 0.6951], ["Be", 0.0833, 0.8751, 0.8434], ["O", 0.0606, 0.9707, 0.8667], ["La", 0.814, 0.0892, 0.7587], ["Be", 0.403, 0.1179, 0.6869], ["O", 0.5176, 0.5077, 0.9644], ["O", 0.0798, 0.2856, 0.8518], ["Be", 0.211, 0.8734, 0.6933], ["O", 0.699, 0.7253, 0.8078], ["O", 0.5131, 0.506, 0.662], ["O", 0.5589, 0.5911, 0.7635], ["Be", 0.3019, 0.2441, 0.7959], ["La", 0.498, 0.2058, 0.8312], ["O", 0.815, 0.6475, 0.9637], ["O", 0.0117, 0.2187, 0.7937], ["O", 0.2701, 0.7663, 0.8099], ["La", 0.4797, 0.1501, 0.9192], ["La", 0.1629, 0.9321, 0.758], ["Be", 0.8615, 0.4769, 0.8895], ["Be", 0.6998, 0.1589, 0.9513], ["Be", 0.5749, 0.1203, 0.7379], ["Be", 0.5286, 0.8393, 0.9494], ["O", 0.7219, 0.406, 0.8683], ["Be", 0.7294, 0.7107, 0.7712], ["O", 0.1682, 0.8439, 0.964], ["O", 0.9901, 0.5147, 0.9627], ["O", 0.6508, 0.3315, 0.6592], ["Be", 0.9265, 0.5707, 0.765], ["O", 0.7879, 0.7645, 0.8673], ["O", 0.3302, 0.6708, 0.6626], ["Be", 0.117, 0.234, 0.7643], ["O", 0.6555, 0.8045, 0.9639], ["O", 0.7682, 0.8559, 0.7564], ["O", 0.4101, 0.5823, 0.8134], ["Be", 0.8536, 0.6339, 0.7258], ["O", 0.027, 0.9956, 0.9616], ["O", 0.4661, 0.0101, 0.6637], ["O", 0.3283, 0.1444, 0.9624], ["Be", 0.7455, 0.8833, 0.8156], ["Be", 0.1829, 0.9975, 0.9511], ["Be", 0.2114, 0.069, 0.8871], ["O", 0.9596, 0.5589, 0.7313], ["O", 0.9178, 0.5928, 0.9141], ["Be", 0.5392, 0.563, 0.8008], ["O", 0.5789, 0.4379, 0.8083], ["La", 0.1519, 0.5516, 0.7023], ["O", 0.7376, 0.2072, 0.8331], ["La", 0.9871, 0.2352, 0.9214], ["O", 0.6788, 0.87, 0.6589], ["Be", 0.3787, 0.5885, 0.8473], ["O", 0.9996, 0.5752, 0.7955], ["O", 0.8658, 0.0107, 0.835], ["O", 0.7073, 0.5126, 0.7099], ["O", 0.3485, 0.2054, 0.6634], ["O", 0.0779, 0.7244, 0.8504], ["O", 0.8423, 0.157, 0.6619], ["La", 0.1507, 0.4655, 0.8013], ["La", 0.8099, 0.6053, 0.8286], ["Be", 0.9513, 0.8097, 0.6764], ["O", 0.3661, 0.1495, 0.7822], ["Be", 0.6518, 0.6495, 0.9516], ["O", 0.9654, 0.9717, 0.6608], ["Be", 0.7927, 0.8422, 0.7211], ["O", 0.4773, 0.6056, 0.8732], ["O", 0.2456, 0.0221, 0.7054], ["Be", 0.8789, 0.5509, 0.9481], ["La", 0.5475, 0.3642, 0.751], ["O", 0.5201, 0.1783, 0.7127], ["O", 0.9252, 0.8009, 0.7125], ["La", 0.1105, 0.1434, 0.6998], ["O", 0.1909, 0.9709, 0.9165], ["Be", 0.6365, 0.6793, 0.8838], ["Be", 0.9847, 0.1673, 0.8274], ["La", 0.4585, 0.7838, 0.7798], ["Be", 0.2052, 0.2501, 0.8581], ["O", 0.1733, 0.3367, 0.9611], ["Be", 0.514, 0.6134, 0.7314], ["O", 0.0652, 0.8566, 0.808], ["O", 0.8136, 0.677, 0.6612], ["La", 0.7819, 0.3388, 0.6963], ["O", 0.3596, 0.5994, 0.7355], ["O", 0.8289, 0.0019, 0.708], ["O", 0.652, 0.6446, 0.917], ["O", 0.1043, 0.3352, 0.7363], ["O", 0.5513, 0.9694, 0.7435], ["O", 0.7069, 0.1509, 0.9152], ["Be", 0.2313, 0.7241, 0.8496], ["La", 0.9158, 0.8293, 0.9172], ["Be", 0.6977, 0.0465, 0.8362], ["Be", 0.796, 0.313, 0.8586], ["La", 0.3711, 0.4645, 0.9199], ["O", 0.5418, 0.8625, 0.915], ["O", 0.3636, 0.6972, 0.9611], ["O", 0.2828, 0.3464, 0.7729]]}, "definitions": "The barrier for holes is the channel's valence edge less the insulator's, and that for electrons is the insulator's conduction edge less the channel's. By our own rule, the glass's valence edge passes over one filled level for every 20 anions, which in oxides usually puts it 0.2 to 0.7 eV under the highest, and with nitrogen can put it further. Its conduction edge passes over up to as many empty levels that are spread over fewer than ten atoms.", "run_times": ["r²SCAN and HSE06 on the channel's crystal (8 atoms): 8 s on 16 vCPUs (Intel Xeon).", "melt, quench and vibrations of the glass with PET-MAD, 6 runs (129 atoms): 2,774 to 3,009 s each on 4 vCPUs (AMD EPYC).", "r²SCAN relaxation of the glass in the DFT code, 6 runs (129 atoms): 213 to 464 s each on 16 vCPUs (AMD EPYC, Intel Xeon).", "levels of the glass in the DFT code, once with HSE06 and twice with dielectric-dependent PBE0, 6 runs (129 atoms): 229 to 921 s each on 16 vCPUs (AMD EPYC, Intel Xeon).", "melt and quench of the insulator on the channel with PET-MAD, 10 runs (294 atoms): 1,230 to 1,752 s each on 16 vCPUs (AMD EPYC, Intel Xeon).", "r²SCAN relaxation of the stack in the DFT code, 10 runs (390 atoms): 127 to 499 s each on 16 vCPUs (AMD EPYC, Intel Xeon)."]}